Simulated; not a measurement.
{"formula": "NbBO4", "space_group": "I4_1/amd", "property": "elastic stiffness", "method": {"name": "r²SCAN, from the stresses under strains of about 1% with the atoms relaxed, at 0 K", "program": "dft", "known_error": "In our tests of r²SCAN on semiconductors and insulators without moments, the bulk modulus was typically 6% from the measured one (167 crystals), and the shear modulus 4%, mostly too high (57)."}, "notes": ["The constants are the independent ones, in Voigt's notation, with x along a and y in the plane of a and b.", "The first three moduli are a polycrystal's, as Hill's means of Reuss's and Voigt's bounds, and they give the sound speeds and the Debye temperature. The hydrostatic bulk modulus is a single crystal's, in the limit of zero pressure. The minimum conductivity is Cahill's estimate of what vibrations alone would carry in the same solid fully disordered, at high temperature, and isn't the crystal's.", "An elastically stable crystal can still have unstable vibrations.", "The remaining notes are on the crystal's structure and ground state.", "In a wide-gap oxide of Ti, V, Nb, Ta, Mo or W, the gap in r²SCAN is typically 0 to 15% below the measured edge of absorption, by our tests."], "structure": {"origin_choice": 2, "cell": {"a": 6.238, "c": 5.474}, "sites": [["Nb", "4a", 0, 0.75, 0.125], ["B", "4b", 0, 0.25, 0.375], ["O", "16h", 0, 0.0719, 0.2]], "relaxed_in": "r²SCAN", "starting_structure": "a measured one from the Crystallography Open Database"}, "values": {"bulk_modulus_GPa": 279, "shear_modulus_GPa": 158, "young_modulus_GPa": 399, "poisson_ratio": 0.26, "elastically_stable": true, "elastic_constants_GPa": {"C11": 540, "C12": 39.1, "C13": 194, "C33": 638, "C44": 159, "C66": 88.4}, "density_g_per_cm3": 5.23, "hydrostatic_bulk_modulus_GPa": 273, "bulk_modulus_bounds_GPa": [273, 286], "shear_modulus_bounds_GPa": [148, 167], "universal_anisotropy_index": 0.69, "bulk_over_shear_modulus": 1.77, "young_moduli_along_x_y_z_GPa": [480, 480, 507], "linear_compressibilities_along_x_y_z_per_TPa": [1.51, 1.51, 0.65], "longitudinal_sound_speed_km_per_s": 9.68, "transverse_sound_speed_km_per_s": 5.49, "mean_sound_speed_km_per_s": 6.11, "debye_temperature_K": 878, "minimum_lattice_thermal_conductivity_W_per_m_K": 2.7}, "measured": ["Measured: density 5.27 g/cm³ (zircon type, X-ray density)."], "ground_state": {"method": "r²SCAN", "program": "dft", "energy_above_hull_meV_per_atom": 0, "magnetic_order": "none"}, "run_times": {"this_property": ["r²SCAN relaxation in a fixed cell for the elastic constants, 2 runs (12 atoms, 192 k-points, 6 steps): 18 to 20 s each on 16 vCPUs (AMD EPYC).", "r²SCAN relaxation in a fixed cell for the elastic constants, 2 runs (12 atoms, 192 k-points): 19 s (3 steps) and 24 s (4 steps) on 4 vCPUs (AMD EPYC).", "Together these used 13 vCPU-minutes."]}}